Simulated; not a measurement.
{"formula": "CaPd4Ag8", "space_group": "I4/mmm", "property": "relaxed structure and formation energy", "method": {"name": "r²SCAN", "program": "dft", "known_error": "On alloys and other crystals with few anions or none in our tests, it missed measured formation enthalpies by 0.05 eV per atom and volumes by 1.5% on average. Its competing phases and elements may have used any of our builds. Put on one zero, their energies agreed within 0.13 meV per atom in nine of ten, but about one magnetic run in fifty ended in another state."}, "notes": ["A learned potential took the relaxation's first steps, and DFT finished it. No distortion of lower symmetry was looked for, except any that an order of spins or orbitals brings, so the crystal may be unstable against one.", "The hull is built from a list of measured and predicted phases of these elements, in the same method. Most of those were relaxed by a learned potential and then loosely by DFT, which in a few left the potential's cell as it was.", "In our tests the cohesive energies of 22 transition metals missed by 0.4 eV per atom on average, and a compound carries its elements' errors in proportion.", "The states at the Fermi level are averaged over about 0.1 eV.", "A label such as Ag1 counts that element's sites, in the structure's order.", "The formation energy is relative to fcc Ca, fcc Pd (ferromagnetic in r²SCAN, unlike the real metal; the moments lower that metal by about 10 meV per Pd atom) and fcc Ag.", "Our list of phases has no other structure of this formula, so none was compared."], "values": {"formation_energy_eV_per_atom": -0.165, "energy_above_hull_meV_per_atom": 48, "cohesive_energy_eV_per_atom": 3.35, "band_gap_eV": 0.0, "states_at_fermi_level_per_eV_per_atom": 0.27, "unenhanced_sommerfeld_coefficient_mJ_per_K2_per_mol_of_atoms": 0.63, "density_g_per_cm3": 9.41, "volume_Å3_per_atom": 18.04, "magnetic_order": "none", "dimensions_of_bonding": 3, "is_polar": false, "nearest_neighbours_Å": {"Pd–Ag": 2.71, "Ca–Ag": 3.22}, "neighbours": {"Ca": "12 Ag (4 at 3.22 and 8 at 3.40 Å) and 8 Pd at 3.55 Å", "Pd": "8 Ag (4 at 2.71 and 4 at 2.84 Å), 2 Pd at 2.72 Å and 2 Ca at 3.55 Å [icosahedron]", "Ag1": "4 Pd at 2.84 Å, 9 Ag (1 at 2.84, 4 at 2.97 and 4 at 3.38 Å) and 1 Ca at 3.22 Å", "Ag2": "4 Pd at 2.71 Å, 6 Ag (2 at 2.88 and 4 at 2.97 Å) and 2 Ca at 3.40 Å [distorted icosahedron]"}, "lowest_mixture_of_other_formulas": [{"formula": "PdAg5", "space_group": "Cmmm", "share_of_atoms": 0.462, "formation_energy_eV_per_atom": -0.052, "structure_is_from": "Alexandria"}, {"formula": "PdAg3", "space_group": "P4/mmm", "share_of_atoms": 0.308, "formation_energy_eV_per_atom": -0.075, "structure_is_by_analogy": true}, {"formula": "CaPd2", "space_group": "Fd-3m", "share_of_atoms": 0.231, "formation_energy_eV_per_atom": -0.716, "structure_is_from": "the Materials Project"}], "energy_above_that_mixture_meV_per_atom": 48}, "structure": {"cell": {"a": 9.288, "c": 5.437}, "sites": [["Ca", "2a", 0, 0, 0], ["Pd", "8f", 0.25, 0.25, 0.25], ["Ag", "8i", 0.3472, 0, 0], ["Ag", "8j", 0.2806, 0.5, 0]], "relaxed_in": "r²SCAN", "before_relaxation": {"source": "a calculated one from the Alexandria database", "space_group": "I4/mmm", "cell": {"a": 9.348, "c": 5.542}, "sites": [["Ca", "2a", 0, 0, 0], ["Pd", "8f", 0.25, 0.25, 0.25], ["Ag", "8i", 0.3457, 0, 0], ["Ag", "8j", 0.2807, 0.5, 0]]}}, "notes_on_the_results": {"notes": ["No lower state came from starting with parallel spins."]}, "run_times": {"relaxation_and_ground_state": ["The learned potential PET-MAD, first guess at the structure, which DFT may not use (13 atoms): 15 s on 4 vCPUs (Intel Xeon).", "r²SCAN single point, 5 runs (13 atoms): from 15 s (45 k-points, spin-polarised) to 43 s (384 k-points) on 4 vCPUs (Intel Xeon), summing to 2.5 min.", "r²SCAN relaxation (13 atoms, 160 k-points, 5 steps): 11 s on 16 vCPUs (Intel Xeon).", "r²SCAN single point with band energies (13 atoms, 180 k-points, bands at 94 k-points): 23 s on 16 vCPUs (Intel Xeon).", "Together these used 20 vCPU-minutes."]}}